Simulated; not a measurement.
{"property": "adsorption energy", "adsorbate": "Ru(dmbd)(CO)3", "adsorbate_name": "tricarbonyl(2,3-dimethylbutadiene)ruthenium", "adsorbate_formula": "C9H10O3Ru", "surface": "TiN(111), with a full layer of O in the places of the next N, and H on one O in three", "series": ["Adsorption of compounds of Ru on TiN(111), with a full layer of O in the places of the next N, and H on one O in three, changing the ligands", "Adsorption of Ru(dmbd)(CO)3 on the metals, nitrides and oxides that meet in selective deposition, changing the surface", "Adsorption of Ru(dmbd)(CO)3 on TiN(111), changing how the surface is ended"], "definition": "The energy of the slab with one adsorbate, less those of the relaxed clean slab and the free adsorbate, so that a negative one means binding. It has no zero-point, thermal or spin–orbit term.", "method": "Plane-wave PAW DFT, with a dipole correction and Gaussian smearing of 0.2 eV, extrapolated to none. r²SCAN+rVV10 relaxed the slabs at a cutoff of 570 eV with a shifted 2×2 mesh, and their energies are single points with a shifted 3×3 mesh. rev-vdW-DF2 and vdW-DF2 each relaxed the lowest structure and its references again, with no search of its own (so a looser form may be lower in it) and with the slab scaled to its own lattice, at 510 eV (570 for vdW-DF2). The free adsorbate is in a box, at Γ with 0.01 eV of smearing, relaxed from a conformer that the learned potential OrbMol chose. The DFT code's cutoffs are the middle of a smooth edge, and its single points have its search for lower electronic states. The slab's runs have no spin, and that with the adsorbate was tested for a magnetic state.", "slab": "The slab was cut from the bulk crystal, with 7 atomic layers, of which 4 are Ti. The lowest 3 are held at the bulk's places. A held layer of O covers its back. Its cell has 48 Ti, 36 N, 24 O and 4 H, and one adsorbate on one side, which is 1.08 per nm².", "search": "The learned potential PET-MAD with D3 and another learned potential proposed poses from 240 starts and 48 further moves. DFT took a few steps in 14 trials, and went on to relax 4. The search was for the whole molecule, and didn't look for its reactions, whose products may lie much lower. A further search with PET-MAD, from 80 more starts, let the molecule's ligands slip on its metal, and DFT's trials include its best whole poses. Starts were put in contact, so a barrier may lie between the gas and a structure here.", "known_errors": "This sort of face wasn't checked against measurements. On others r²SCAN+rVV10 mostly bound small adsorbates too strongly, with mean errors of 23% for atoms, radicals and CO on bare metals, 31% for other molecules there and 41% on bare conducting compounds. Against the RPA on its own structures, on Cu, Ru, Mo and TiN, r²SCAN+rVV10 bound molecules more strongly by 0.42 eV on average (44%, in 38 cases), and atoms and radicals by 0.45 eV (12%, in 17). rev-vdW-DF2 did so by 21% and 13%. In 70 random cases, two searches that were at least as thorough as this one differed by over 0.05 eV in five (by up to 1.2 eV, or about 50%), and in a sixth only one of them found a minimum with the molecule whole. So a lower structure is missed in a few per cent or more. In 25 cases, 1.3 to 2 times the area moved the energy by 0.02 eV on average (1%), and 0.19 at most. On ten metallic faces two more held layers moved CO's and O's energies by 0.06 eV on average (2%), and by 0.13 at most.", "notes": ["The full, ordered layer is an idealised ending."], "adsorption_energy_eV": {"r²SCAN+rVV10": -0.85, "rev-vdW-DF2": -0.73, "vdW-DF2": -0.71}, "agreement": "The 3 functionals agree on the sign. They span 0.14 eV, or 16% of r²SCAN+rVV10's value.", "log10_of_the_desorption_rate_per_s": {"about": "Only an estimate, which takes the binding energy for the barrier. Its prefactor of 1e16 per second is assumed, and could be off by two or three powers of ten. Each 0.1 eV of error in the energy is about another, and r²SCAN+rVV10 mostly binds too strongly, so the true rate is probably higher, and may lie outside the range. A reaction may come first.", "150 °C": {"r²SCAN+rVV10": 6, "range_over_the_functionals": [6, 8]}, "300 °C": {"r²SCAN+rVV10": 9, "range_over_the_functionals": [9, 10]}}, "in_r²SCAN+rVV10": {"geometry": {"about": "A bond here is a distance within 0.4 Å of the sum of two covalent radii, or 0.3 Å with H.", "binding": "No atom of it is within bonding distance of the surface, and it has no ordinary hydrogen bond.", "pair_that_comes_nearest_to_a_bond_ang": {"adsorbate C to surface H": 2.25}, "height_of_its_lowest_C_over_the_outermost_O_ang": 2.86, "largest_move_in_the_slab_but_for_H_ang": {"Ti": 0.01}, "shortest_distance_to_its_periodic_images_ang": 4.59}, "parts_of_the_energy_eV": {"straining_the_slab": 0.02, "straining_the_adsorbate": 0.01, "between_its_periodic_images_without_the_slab": -0.02, "joining_the_two_in_those_shapes": -0.86}, "rVV10's_term_within_the_whole_eV": -0.54, "bader_charges_e": {"net_on_the_adsorbate's_atoms": 0.03}, "dipole_of_the_free_adsorbate_debye": 3.46, "work_function_clean_and_covered_eV": [3.53, 4.3], "other_relaxed_structures": [{"binding": "No atom of it is within bonding distance of the surface. It accepts 1 hydrogen bond.", "energy_from_the_same_zero_eV": -0.84}, {"binding": "No atom of it is within bonding distance of the surface. It accepts 2 hydrogen bonds.", "energy_from_the_same_zero_eV": -0.83}, {"binding": "No atom of it is within bonding distance of the surface, and it has no ordinary hydrogen bond.", "energy_from_the_same_zero_eV": -0.79}], "structure": {"about": "In Å, from the slab's nearest atom, with z along the outward normal.", "cell_ang": [[10.347, 0.0, 0.0], [-5.174, 8.961, 0.0], [0.0, 0.0, 31.0]], "adsorbate": ["Ru 1.86 1.76 3.57", "C 1.15 0.62 1.83", "C 0.34 1.81 1.95", "C -1.14 1.72 2.10", "C 1.04 3.05 1.96", "C 0.35 4.37 2.11", "C 2.48 2.98 1.84", "H 0.65 -0.32 2.01", "H 1.94 0.57 1.09", "H -1.43 0.75 2.51", "H -1.56 2.50 2.74", "H -1.61 1.81 1.11", "H -0.52 4.32 2.76", "H 0.03 4.73 1.13", "H 1.03 5.12 2.53", "H 3.03 3.90 2.04", "H 2.93 2.33 1.10", "C 0.80 0.76 4.80", "O 0.15 0.14 5.51", "C 2.16 3.18 4.81", "O 2.34 4.06 5.53", "C 3.52 0.83 3.74", "O 4.52 0.27 3.74"], "nearest_atoms_of_the_slab": ["H 0.00 0.00 0.00", "H 2.48 4.32 0.00", "O 2.49 1.44 -1.08", "O -2.68 1.45 -1.07", "O -0.10 5.92 -1.07", "O -0.10 2.94 -1.07", "O -0.09 -0.04 -0.96", "H -2.70 4.43 0.01", "O 2.49 4.42 -0.96", "O 2.49 -1.54 -1.07", "O 5.07 2.94 -1.07", "Ti 3.39 2.88 -2.10", "Ti 0.69 4.44 -2.10", "Ti -1.78 2.88 -2.10", "H 5.09 -0.06 0.01", "O -2.68 4.43 -0.95", "Ti 3.28 -0.05 -2.10", "Ti 0.81 1.52 -2.09", "Ti -1.90 -0.05 -2.08", "O 5.08 -0.05 -0.95"]}}, "as_the_other_functionals_relaxed_it": {"rev-vdW-DF2": {"lattice_longer_by_percent": 0.1, "distance_from_its_C_to_H_ang": 2.21}, "vdW-DF2": {"lattice_longer_by_percent": 2.5, "distance_from_its_C_to_H_ang": 2.35}}, "orbital_levels_from_the_vacuum_eV": {"about": "An empty level within 1.2 eV of the vacuum is left out.", "r²SCAN+rVV10": {"free_adsorbate": {"highest_filled": -5.77, "lowest_empty": -1.55}}}, "runs_below": "They are those on the slab with its adsorbate, and any that ran out of memory. The references' had like inputs, and are left out with their warnings. The first steps were stopped after six on purpose, which the DFT code can call a failure.", "run_times": ["relaxations with a learned potential, and not DFT (135 atoms): 66 s on one shared H100.", "search for poses with the learned potential PET-MAD-S 1.6.0 and D3, 2 runs (135 atoms): 1,058 to 1,718 s each on 16 vCPUs (AMD EPYC, Intel Xeon).", "r²SCAN+rVV10 first steps from several poses in the DFT code, 4 runs (135 atoms): 538 to 1,582 s each on 8 vCPUs (AMD EPYC).", "r²SCAN+rVV10 relaxation, 5 runs (135 atoms): 135 to 1,023 s each on 8 vCPUs (AMD EPYC).", "r²SCAN+rVV10 single point (135 atoms): 1,167 s on 16 vCPUs (AMD EPYC).", "r²SCAN+rVV10 single point, 3 runs (135 atoms): 760 to 1,011 s each on 8 vCPUs (AMD EPYC).", "run in the DFT code that needed more memory: 444 s on 8 vCPUs (AMD EPYC).", "rev-vdW-DF2 relaxation (135 atoms): 891 s on 8 vCPUs (AMD EPYC).", "rev-vdW-DF2 single point (135 atoms): 155 s on 8 vCPUs (AMD EPYC).", "vdW-DF2 relaxation (135 atoms): 812 s on 8 vCPUs (AMD EPYC).", "vdW-DF2 single point (135 atoms): 88 s on 16 vCPUs (AMD EPYC)."]}